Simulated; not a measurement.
{"formula": "InGa3Se4", "space_group": "P6_3mc", "property": "spin–orbit splittings at the band edges", "method": {"name": "r²SCAN with spin–orbit coupling", "program": "dft", "known_error": "In our tests on 11 semiconductors with no atom heavier than tellurium, r²SCAN's split-off energies were typically 5% under the measured ones (in Carrier and Wei, arXiv:cond-mat/0403409), while its gaps are usually too narrow, and its spin splittings have had only one test against measurement (Sakano et al., arXiv:1205.3005)."}, "notes": ["The bands, and so the gap, were made self-consistent with spin–orbit coupling, with no atom moved.", "The remaining notes are on the crystal's structure and ground state.", "The gap in r²SCAN+rVV10 is typically 20 to 30% too narrow, by our tests."], "values": {"r²SCAN_gap_without_the_coupling_eV": 1.18, "r²SCAN_gap_with_the_coupling_eV": 1.15, "valence_top_at": "Γ", "conduction_bottom_at": "Γ", "valence_spin_splitting_meV": 0, "valence_spin_splitting_coefficient_α_eV_Å": "under 0.05", "conduction_spin_splitting_meV": 0, "conduction_spin_splitting_coefficient_α_eV_Å": 0.1}, "structure": {"cell": {"a": 3.814, "c": 32.636}, "sites": [["In", "2a", 0, 0, 0], ["Ga", "2a", 0, 0, 0.08], ["Ga", "2b", "1/3", "2/3", 0.249], ["Ga", "2b", "1/3", "2/3", 0.3236], ["Se", "2a", 0, 0, 0.2143], ["Se", "2a", 0, 0, 0.3581], ["Se", "2b", "1/3", "2/3", 0.4577], ["Se", "2b", "1/3", "2/3", 0.6148]], "relaxed_in": "r²SCAN+rVV10", "starting_structure": "a calculated one, made by putting other elements into a structure from the Materials Project or the Crystallography Open Database and relaxing it with the learned potential PET-OMat"}, "ground_state": {"method": "r²SCAN+rVV10", "program": "dft", "energy_above_hull_meV_per_atom": 19, "magnetic_order": "none"}, "notes_on_the_results": {"notes": ["Without the coupling, neither edge is a threefold level that lies clear of the other bands, so no split-off energy is given.", "Spins at the valence edge: the band's two branches lie within 1 meV of each other. Near Γ they have no splitting that is linear in k, or one with a coefficient under 0.05 eV Å. The fit gives about 0.040, which is too small to be resolved here.", "Spins at the conduction edge: the band's two branches lie within 1 meV of each other. Near Γ they part by 2αk, with a linear coefficient α of 0.10 eV Å across [0 0 1] and next to nothing along it. The spins circle round the point at right angles to k, in Rashba's pattern. Their component along any one axis makes up at most 50% of their squared length, with each direction of k weighted by its splitting squared. Rashba's pattern makes up 100% of the spins' squared length, with the same weights."]}, "run_times": {"this_property": ["r²SCAN single point, 2 runs (16 atoms): 16 s (36 k-points) and 46 s (200 k-points) on 4 vCPUs (AMD EPYC).", "r²SCAN single point with band energies (16 atoms, 36 k-points, bands at 42 k-points): 21 s on 16 vCPUs (AMD EPYC).", "r²SCAN single point with band energies (16 atoms, 36 k-points, bands at 3 k-points): 16 s on 4 vCPUs (AMD EPYC).", "r²SCAN+SOC single point with band energies (16 atoms, 36 k-points, with a search for the band edges over many further k-points): 61 s on 16 vCPUs (AMD EPYC).", "Together these used 27 vCPU-minutes."]}}